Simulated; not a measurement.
{"molecule": "Hf(NH2)(NMe2)", "what": "The cross section and rate for the ionisation of amido(dimethylamido)hafnium by electrons, with its polarisability, in the gas", "formula": "C2H8HfN2", "ligands": {"NH2": "amido", "NMe2": "dimethylamido"}, "about": "Each species is calculated as one molecule in vacuum, in its lowest form found. Molecules are chosen to fill series, and some have never been made.", "series": ["The ions of M(NH2)(NMe2), in the gas", "The ions of Hf(NMe2)X, in the gas", "The ions of Hf(NH2)X, in the gas", "The ions of Hf(NH2)ₙ(NMe2), in the gas", "The ions of Hf(NH2)₂₋ₙ(NMe2)ₙ, in the gas", "The ions of Hf(NH2)(NMe2)ₙ, in the gas"], "method": {"structure": "The lowest form found of the neutral, a singlet, from starts that the learned potential OrbMol-v2 proposed. It was relaxed in ωB97X-D3(BJ), in PySCF.", "cross_section": "The binary-encounter-Bethe (BEB) model of Kim and Rudd (Phys. Rev. A 50, 3954), a formula with no fitted constant, on the binding and kinetic energies of Hartree–Fock orbitals from PySCF 2.15.1. Those are in def2-TZVP. The level with the largest share (100%) of the orbital that ωB97X-D3(BJ)'s ion lacks is moved to ωB97M-V's vertical ionisation energy, as is any that lies above that, and the others keep Hartree–Fock's energies, which are often too deep. The rates depend strongly on those levels, so they're rougher than the peak. It's the total over all the ions that a collision gives, but leaves out excitation followed by autoionisation. Orbitals of like energies are listed together. Atoms beyond Ne have that basis uncontracted, and SBKJC core potentials, after Huo and Kim (Chem. Phys. Lett. 319, 576). Ionisation from those cores is left out.", "on_G₀W₀'s_levels": "The same sum, on ωB97X-D3(BJ)'s orbitals in that basis, with their binding energies from PySCF's G₀W₀ (density-fitted, by analytic continuation), and with no level moved. Each estimates a band of the photoelectron spectrum, without spin–orbit coupling, though beyond about 20 eV a real band often breaks up into satellites. Levels that DFT puts deeper than 40 eV only keep DFT's energies, and are marked so. A level's make-up is Löwdin's, in the free atoms' orbitals.", "dipole_and_polarisability": "ωB97M-V without its VV10 term, in PySCF, with all electrons in x2c-TZVPPall and diffuse functions. The polarisability is the electronic part alone, from the dipole in small static fields."}, "checks_against_measurements": ["On 1 measured peak cross section of a transition metal's compound, BEB on Hartree–Fock's levels is off by 0.30 Å² (2.0%), but that is too few to judge. BEB on G₀W₀'s levels is off by 9.7%.", "The rates, and the cross sections away from the peak, aren't checked.", "On 23 measured first photoelectron bands of transition metals' compounds (mostly closed shells), G₀W₀ is off by a mean of 0.25 eV (2.6%) and at most 0.7 eV, which passes the limit of 5% that was set beforehand. Their deeper levels aren't checked.", "On 16 measured polarisabilities (of hydrides, halides, three metallocenes and OsO4), ωB97M-V is off by a mean of 0.31 Å³ (3.6%), which passes the limit of 6% that was set beforehand, as do its trends. It had no case like this one, so this counts as unchecked."], "vertical_ionisation_energy_eV": {"ωB97M-V": 6.33, "PBE0-D3(BJ)": 6.08, "r²SCAN-D4": 5.93, "B2GP-PLYP-D3(BJ)": 6.17, "CCSD(T)": 6.38}, "Hartree–Fock_orbitals_[binding_eV,kinetic_eV,electrons]": [[6.0, 15.7, 2, "moved to the ionisation energy"], [9.6, 38.8, 2], [10.9, 37.1, 2], [12.6, 42.0, 2], [14.1, 33.8, 2], [14.5, 41.8, 2], [14.8, 27.4, 2], [16.4, 34.0, 2], [16.9, 26.0, 2], [17.3, 31.8, 4], [22.5, 40.0, 2], [26.0, 36.7, 2], [29.7, 50.4, 2], [32.0, 47.2, 2], [44.8, 43.3, 6], [81.5, 33.2, 2], [306.3, 436.0, 4], [422.6, 601.9, 4]], "BEB_cross_section_Å²": {"8 eV": 1.02, "10 eV": 2.15, "12 eV": 3.34, "15 eV": 5.08, "20 eV": 8.21, "30 eV": 12.4, "50 eV": 15.5, "70 eV": 15.9, "100 eV": 15.2, "200 eV": 11.8, "500 eV": 6.87, "1000 eV": 4.15}, "its_peak": {"eV": 67, "Å²": 15.9}, "BEB_rate_coefficient_for_Maxwellian_electrons_m³_per_s": {"kT = 2 eV": {"value": 2.4e-15, "with_the_methods'_highest_and_lowest_ionisation_energies": [2.4e-15, 3.2e-15]}, "kT = 3 eV": {"value": 1e-14, "with_the_methods'_highest_and_lowest_ionisation_energies": [1e-14, 1.2e-14]}, "kT = 5 eV": {"value": 3.9e-14, "with_the_methods'_highest_and_lowest_ionisation_energies": [3.9e-14, 4.5e-14]}, "kT = 10 eV": {"value": 1.4e-13, "with_the_methods'_highest_and_lowest_ionisation_energies": [1.4e-13, 1.5e-13]}}, "on_G₀W₀'s_levels": {"G₀W₀_levels_[binding_eV,kinetic_eV,electrons,make-up]": [[6.1, 17.2, 2, "62% Hf 6s, 32% Hf 5d"], [8.7, 39.7, 2, "68% N 2p"], [9.9, 38.0, 2, "82% N 2p"], [11.4, 43.7, 2, "45% N 2p"], [13.2, 38.5, 4, "39% N 2p, 28% C 2p"], [14.0, 28.0, 2, "59% C 2p, 38% H 1s"], [15.2, 35.1, 2, "46% C 2p, 29% N 2p"], [15.6, 26.3, 2, "52% C 2p, 25% H 1s"], [16.0, 32.2, 4, "42% N 2p, 28% H 1s"], [20.0, 41.0, 2, "32% H 1s, 22% C 2s"], [23.0, 38.0, 2, "48% C 2s, 31% H 1s"], [25.6, 51.0, 2, "60% N 2s, 29% H 1s"], [27.3, 47.8, 2, "41% N 2s, 27% C 2s"], [40.7, 43.3, 6, "98% Hf 5p", "DFT's"], [73.0, 33.7, 2, "98% Hf 5s", "DFT's"], [280.3, 435.5, 4, "99% C 1s", "DFT's"], [391.5, 601.4, 4, "100% N 1s", "DFT's"]], "BEB_cross_section_Å²": {"8 eV": 1.17, "10 eV": 2.48, "12 eV": 3.91, "15 eV": 6.04, "20 eV": 9.71, "30 eV": 14.4, "50 eV": 17.6, "70 eV": 18.0, "100 eV": 17.1, "200 eV": 13.2, "500 eV": 7.62, "1000 eV": 4.59}, "its_peak": {"eV": 64, "Å²": 18.0}, "BEB_rate_coefficient_for_Maxwellian_electrons_m³_per_s": {"kT = 2 eV": 2.9e-15, "kT = 3 eV": 1.2e-14, "kT = 5 eV": 4.6e-14, "kT = 10 eV": 1.7e-13}, "agreement": "Its first level, at 6.13 eV, is 3% below ωB97M-V's vertical ionisation energy. Its peak is 13% above that on Hartree–Fock's levels, and its rate at kT = 3 eV is 18% above theirs."}, "in_ωB97M-V": {"dipole_moment_D": 1.11, "mean_polarisability_Å³": 18.5}, "atoms_in_ωB97X-D3(BJ)_Å": "Hf 0.000 0.000 0.000; N -1.051 1.124 1.291; H -0.891 2.030 1.710; H -1.940 0.763 1.636; C 2.693 1.473 -0.820; N 1.765 0.365 -0.880; C 2.202 -0.709 -1.762; H 2.841 1.934 -1.815; H 2.311 2.252 -0.141; H 3.685 1.154 -0.445; H 2.314 -0.365 -2.807; H 1.460 -1.534 -1.773; H 3.163 -1.148 -1.433", "run_times": ["ωB97X-D3(BJ) relaxations of a neutral species, with its vibrations, and its single points in four functionals and with spin–orbit coupling, and its ions at that structure, its Hartree–Fock orbitals and its dipole in small fields, in PySCF (13 atoms): 659 s on 8 vCPUs (AMD EPYC).", "ωB97X-D3(BJ) single points of a neutral and its cation, with the neutral's Hartree–Fock orbitals and G0W0 levels, in PySCF (13 atoms): 32 s on 4 vCPUs (AMD EPYC)."]}